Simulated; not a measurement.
{"material": "amorphous SiO₂/largely crystalline HfO₂ with an oxide layer of 75% Zr and 25% Pb", "family": "dipole layers between amorphous silica and largely crystalline hafnia", "design": {"dopant": "Zr", "codopant": "Pb", "share": 25}, "added_cations_1e14_per_cm2": {"Pb": 1.81, "Zr": 5.44}, "method": "Learned potentials made this structure. NEP89 quenched the two films, and PET-MAD relaxed them, and then, with every mass set to 25 u, melted the middle of the stack at 5000 K, held it at 3200 K for 4.5 ps, cooled it to 1400 K in 9 ps and then to 100 K, and relaxed it. r²SCAN at 500 eV (PAW, Γ point, dipole correction) then relaxed it for up to 12 steps, towards 0.12 eV/Å. Atoms tagged 0 stayed where the potentials put them, and those tagged 2 moved as one body. The undoped stacks' and crystalline oxides' values were calculated beforehand in the DFT code, with the same PAW files. A threshold shift is the vacuum step of a blank, which is the same stack with a layer of HfO₂, less this stack's.", "check_against_measurements": "This method missed its check: for six elements, differences between mean shifts were 0.32 V off, where 0.25 was allowed and predicting no change gives 0.44. That supports a large change's direction, and not its size. The other quantities are unchecked. No measured shift was compared for Pb. No measured shift was compared for Zr.", "limits": "There is no silicon channel, gate metal or fixed charge, and the layer was put at the interface by hand. The potentials have no explicit long-range electrostatics. PET-MAD's energies favour large dipoles more than r²SCAN's do, so it probably exaggerates differences between layers. The slab's free faces can set its gap. The melt's height is fixed by an assumed volume for each oxide, which the added thickness mostly repeats.", "note": "This is one small glass. Its step scatters from glass to glass by 0.6 to 1.2 V, depending on the layer, so only the mean of many is a prediction. A state's shares are as the DFT code divides it among the atoms, and another division would give other shares.", "zero_of_the_shifts": "The blank only adds HfO₂ to HfO₂, which should shift nothing, yet its vacuum step lies 0.26 ± 0.05 V from that of the stack with no layer, for an unknown cause. So the zero of these shifts is unsure by about that much, and those from the blank were mostly more negative than the measured ones. This layer's mean shift is negative from the blank and positive from the stack with no layer, so the calculation doesn't show which way it moves a threshold.", "threshold_shift_of_all_cells_V": {"mean": -0.246, "standard_error": 0.059, "cells": 128, "mean_from_the_stack_with_no_layer": 0.019}, "r2SCAN": {"vacuum_step_hafnia_less_silica_eV": -3.07, "slab_gap_eV": 2.897, "highest_filled_state_shares": {"O": 0.95, "Si": 0.04, "Hf": 0.0, "Zr": 0.01, "Pb": 0.0}, "lowest_empty_state_shares": {"O": 0.41, "Si": 0.0, "Hf": 0.46, "Zr": 0.11, "Pb": 0.02}, "threshold_shift_V": 1.78, "largest_force_left_eV_per_angstrom": 0.112, "dopants": {"Pb": {"effective_coordination_number": 2.29, "oxygen_bond_angstrom": 2.228, "share_of_its_oxygens_on_Si": 0.6, "share_of_its_oxygens_on_Hf": 0.4}, "Zr": {"effective_coordination_number": 5.17, "oxygen_bond_angstrom": 2.058, "share_of_its_oxygens_on_Si": 0.34, "share_of_its_oxygens_on_Hf": 0.66}}, "Si_O_Si_bridges": 40, "oxygens_on_one_Si": 16, "O_O_bonds": 0}, "structure_from_the_learned_potentials": {"cell_angstrom": [10.5, 10.5, 30.0], "elements": "O Si O Si O O O Si Si Si Si O O O O O O O Si O O O O O O O O Si Si O O O Si Si Si Si O O O O O Si O Si Si O O Si O O O Si Si Si O O Si O O O O O O O O O O Si Si O O Si O O O Hf Hf O O O O Hf Hf O O Hf O O O Hf Hf O Hf O O O O O O Hf Hf Hf O Hf Hf O O O O O O O O O Hf Hf Hf O O O O Hf Hf O O O Hf O O Hf O Hf Hf O Hf O O O O Hf O O O O Zr Zr Pb O Zr Zr O O O Zr O O O O O Zr O O Pb O O O", "tags": "0001110010001000011100110010001011000011000011100001111111001111101111101221112211222212211111211122221112111111111222212222221111212121221222221111111111111111111111", "positions_angstrom": [[5.39, 8.342, 6.131], [2.246, 3.444, 6.215], [2.34, 6.485, 8.199], [5.377, 1.144, 13.655], [9.011, 5.278, 10.9], [6.618, 1.721, 12.766], [1.194, 2.421, 5.497], [0.856, 8.887, 6.713], [7.869, 4.29, 10.346], [4.861, 2.137, 6.829], [2.404, 6.354, 6.57], [0.125, 1.775, 7.822], [0.636, 8.19, 12.078], [1.341, 10.381, 6.276], [5.27, 7.155, 8.446], [6.27, 3.005, 6.841], [5.158, 4.375, 8.69], [1.47, 1.856, 10.063], [0.092, 9.719, 12.095], [6.688, 5.667, 14.956], [3.773, 2.955, 5.922], [7.704, 4.504, 8.725], [3.477, 2.184, 18.307], [4.358, 6.148, 11.057], [3.962, 6.274, 6.201], [1.108, 8.76, 8.311], [2.57, 7.956, 10.337], [6.443, 4.4, 7.694], [5.823, 9.786, 6.744], [7.312, 9.922, 6.156], [7.388, 0.27, 10.665], [1.628, 7.661, 5.975], [5.521, 5.561, 12.015], [7.011, 1.74, 11.183], [0.986, 2.712, 8.802], [5.941, 8.342, 9.302], [6.418, 5.698, 6.702], [5.719, 9.681, 8.373], [5.817, 2.283, 10.302], [8.015, 7.907, 14.448], [4.353, 1.982, 8.38], [0.433, 1.247, 6.319], [5.031, 0.62, 6.271], [8.786, 10.09, 6.708], [9.533, 8.473, 14.579], [5.088, 8.605, 10.67], [5.562, 10.069, 13.961], [1.553, 7.498, 9.212], [9.752, 8.802, 6.445], [9.444, 0.815, 5.856], [1.853, 4.984, 5.88], [3.887, 7.685, 11.2], [0.037, 5.228, 10.384], [6.626, 7.15, 14.217], [3.94, 1.338, 12.934], [3.337, 7.784, 12.745], [10.26, 9.658, 17.465], [3.518, 3.314, 10.696], [0.121, 3.906, 9.449], [8.699, 10.322, 8.324], [7.534, 8.367, 9.671], [6.529, 4.713, 11.147], [2.069, 7.435, 16.985], [0.265, 6.656, 9.657], [9.702, 9.763, 10.736], [2.088, 3.343, 7.814], [1.031, 5.269, 11.679], [8.368, 9.801, 9.827], [4.612, 3.065, 9.565], [8.226, 2.782, 10.854], [9.7, 9.664, 13.505], [5.295, 6.881, 6.844], [8.754, 7.593, 20.307], [7.783, 0.498, 24.499], [7.455, 9.248, 22.686], [4.592, 5.762, 20.39], [7.403, 0.521, 19.322], [0.803, 7.496, 20.806], [10.224, 0.502, 24.448], [4.926, 9.254, 22.489], [6.217, 9.293, 18.964], [4.659, 2.235, 20.398], [1.093, 3.997, 22.974], [2.532, 3.996, 24.501], [4.974, 7.502, 24.448], [8.929, 5.748, 24.074], [0.9, 2.348, 18.978], [7.783, 3.997, 24.503], [2.206, 2.247, 22.686], [2.151, 0.668, 18.925], [9.972, 5.757, 20.314], [5.342, 1.878, 15.182], [1.045, 5.961, 16.249], [6.064, 0.528, 20.875], [2.533, 0.496, 24.5], [3.259, 5.783, 18.83], [8.925, 9.969, 18.391], [3.143, 9.346, 18.816], [7.455, 2.249, 22.687], [3.678, 5.747, 24.075], [3.678, 9.246, 24.074], [6.343, 3.999, 22.976], [3.537, 0.599, 20.536], [2.136, 7.504, 18.994], [9.963, 9.235, 20.414], [2.205, 9.248, 22.686], [6.047, 3.907, 20.85], [6.0, 7.503, 20.841], [6.349, 6.844, 12.652], [0.84, 4.141, 20.751], [0.849, 0.371, 20.61], [8.537, 2.215, 18.953], [3.545, 7.551, 20.562], [6.016, 5.703, 18.978], [9.984, 2.269, 20.396], [1.092, 0.498, 22.975], [8.929, 2.248, 24.076], [10.224, 4.003, 24.445], [10.178, 2.255, 22.49], [3.53, 3.892, 20.412], [7.784, 7.497, 24.5], [1.093, 7.498, 22.972], [8.928, 9.247, 24.075], [2.533, 7.496, 24.498], [10.177, 9.257, 22.489], [10.177, 5.756, 22.489], [4.644, 9.271, 20.362], [0.906, 0.273, 17.302], [8.783, 0.43, 20.776], [4.366, 5.612, 14.929], [2.205, 5.746, 22.686], [7.167, 7.396, 19.066], [6.343, 7.498, 22.974], [6.99, 3.772, 17.159], [6.342, 0.497, 22.974], [8.848, 4.019, 20.701], [7.456, 5.747, 22.688], [10.224, 7.503, 24.445], [0.403, 8.682, 18.63], [3.678, 2.247, 24.076], [4.928, 2.253, 22.492], [4.973, 4.002, 24.447], [4.974, 0.499, 24.446], [4.927, 5.756, 22.491], [7.361, 3.921, 19.285], [7.93, 5.514, 16.573], [3.656, 9.301, 14.539], [4.771, 4.781, 13.228], [2.039, 4.09, 18.882], [5.19, 2.758, 16.905], [7.518, 7.351, 17.135], [6.003, 2.073, 18.811], [4.386, 4.434, 16.461], [1.475, 6.714, 12.927], [0.704, 5.794, 18.663], [1.237, 0.307, 12.278], [8.524, 5.543, 18.726], [2.39, 5.89, 14.674], [5.156, 7.526, 14.91], [2.32, 2.079, 11.906], [1.668, 4.134, 16.806], [9.708, 5.135, 15.911], [0.5, 2.665, 15.277], [0.151, 7.248, 14.511], [9.762, 9.058, 16.076], [1.514, 3.027, 13.464]]}, "structure_after_r2SCAN": {"cell_angstrom": [10.5, 10.5, 30.0], "elements": "O Si O Si O O O Si Si Si Si O O O O O O O Si O O O O O O O O Si Si O O O Si Si Si Si O O O O O Si O Si Si O O Si O O O Si Si Si O O Si O O O O O O O O O O Si Si O O Si O O O Hf Hf O O O O Hf Hf O O Hf O O O Hf Hf O Hf O O O O O O Hf Hf Hf O Hf Hf O O O O O O O O O Hf Hf Hf O O O O Hf Hf O O O Hf O O Hf O Hf Hf O Hf O O O O Hf O O O O Zr Zr Pb O Zr Zr O O O Zr O O O O O Zr O O Pb O O O", "tags": "0001110010001000011100110010001011000011000011100001111111001111101111101221112211222212211111211122221112111111111222212222221111212121221222221111111111111111111111", "positions_angstrom": [[5.39, 8.342, 6.131], [2.246, 3.444, 6.215], [2.34, 6.485, 8.199], [5.467, 0.992, 13.554], [9.018, 5.267, 10.909], [6.674, 1.683, 12.714], [1.194, 2.421, 5.497], [0.856, 8.887, 6.713], [7.902, 4.262, 10.33], [4.861, 2.137, 6.829], [2.404, 6.354, 6.57], [0.125, 1.775, 7.822], [0.714, 8.097, 12.061], [1.341, 10.381, 6.276], [5.27, 7.155, 8.446], [6.27, 3.005, 6.841], [5.158, 4.375, 8.69], [1.491, 1.864, 10.062], [0.139, 9.614, 12.055], [6.747, 5.502, 14.841], [3.773, 2.955, 5.922], [7.704, 4.504, 8.725], [3.568, 1.972, 18.214], [4.363, 6.097, 10.999], [3.962, 6.274, 6.201], [1.108, 8.76, 8.311], [2.602, 7.954, 10.318], [6.443, 4.4, 7.694], [5.823, 9.786, 6.744], [7.312, 9.922, 6.156], [7.459, 0.224, 10.673], [1.628, 7.661, 5.975], [5.516, 5.488, 11.953], [7.081, 1.707, 11.13], [0.986, 2.712, 8.802], [5.941, 8.342, 9.302], [6.418, 5.698, 6.702], [5.719, 9.681, 8.373], [5.906, 2.246, 10.224], [8.082, 7.733, 14.372], [4.353, 1.982, 8.38], [0.433, 1.247, 6.319], [5.031, 0.62, 6.271], [8.786, 10.09, 6.708], [9.592, 8.311, 14.505], [5.117, 8.582, 10.688], [5.697, 9.914, 13.828], [1.553, 7.498, 9.212], [9.752, 8.802, 6.445], [9.444, 0.815, 5.856], [1.853, 4.984, 5.88], [3.917, 7.639, 11.165], [0.042, 5.217, 10.383], [6.67, 7.017, 14.157], [4.003, 1.158, 12.886], [3.4, 7.713, 12.726], [10.352, 9.455, 17.378], [3.612, 3.25, 10.742], [0.121, 3.906, 9.449], [8.699, 10.322, 8.324], [7.54, 8.333, 9.645], [6.546, 4.633, 11.128], [2.17, 7.226, 16.896], [0.274, 6.655, 9.681], [9.739, 9.64, 10.707], [2.088, 3.343, 7.814], [1.058, 5.186, 11.659], [8.399, 9.743, 9.806], [4.663, 3.042, 9.559], [8.293, 2.759, 10.836], [9.746, 9.53, 13.465], [5.295, 6.881, 6.844], [8.846, 7.377, 20.193], [7.861, 0.275, 24.385], [7.533, 9.025, 22.572], [4.678, 5.544, 20.278], [7.491, 0.312, 19.22], [0.889, 7.279, 20.703], [10.302, 0.28, 24.334], [5.004, 9.031, 22.375], [6.321, 9.071, 18.867], [4.747, 2.022, 20.283], [1.17, 3.774, 22.86], [2.61, 3.773, 24.387], [5.051, 7.279, 24.334], [9.006, 5.525, 23.96], [1.001, 2.132, 18.892], [7.861, 3.774, 24.389], [2.283, 2.025, 22.572], [2.248, 0.461, 18.828], [10.056, 5.548, 20.192], [5.424, 1.671, 15.104], [1.121, 5.764, 16.159], [6.145, 0.316, 20.765], [2.611, 0.274, 24.386], [3.344, 5.57, 18.74], [9.034, 9.764, 18.328], [3.25, 9.135, 18.715], [7.533, 2.026, 22.573], [3.755, 5.524, 23.961], [3.756, 9.023, 23.96], [6.42, 3.776, 22.862], [3.62, 0.387, 20.44], [2.23, 7.297, 18.888], [10.042, 9.024, 20.302], [2.283, 9.025, 22.572], [6.142, 3.679, 20.739], [6.092, 7.276, 20.73], [6.344, 6.765, 12.599], [0.924, 3.928, 20.644], [0.931, 0.149, 20.508], [8.635, 1.996, 18.846], [3.642, 7.34, 20.461], [6.101, 5.477, 18.867], [10.067, 2.058, 20.282], [1.17, 0.275, 22.861], [9.007, 2.025, 23.962], [10.302, 3.78, 24.331], [10.256, 2.032, 22.376], [3.618, 3.673, 20.305], [7.861, 7.274, 24.386], [1.171, 7.275, 22.858], [9.006, 9.024, 23.961], [2.61, 7.273, 24.384], [10.255, 9.034, 22.375], [10.254, 5.534, 22.375], [4.736, 9.054, 20.244], [1.003, 0.063, 17.219], [8.849, 0.214, 20.689], [4.424, 5.476, 14.883], [2.283, 5.523, 22.572], [7.259, 7.166, 18.948], [6.42, 7.275, 22.86], [7.081, 3.57, 17.048], [6.42, 0.274, 22.86], [8.933, 3.804, 20.589], [7.533, 5.524, 22.574], [10.302, 7.28, 24.331], [0.492, 8.46, 18.527], [3.756, 2.024, 23.962], [5.005, 2.03, 22.378], [5.051, 3.779, 24.333], [5.052, 0.276, 24.332], [5.004, 5.533, 22.377], [7.458, 3.71, 19.164], [8.004, 5.298, 16.429], [3.774, 9.226, 14.464], [4.774, 4.695, 13.162], [2.128, 3.878, 18.766], [5.27, 2.56, 16.804], [7.571, 7.125, 17.021], [6.102, 1.869, 18.706], [4.479, 4.242, 16.375], [1.559, 6.614, 12.885], [0.791, 5.582, 18.56], [1.261, 0.224, 12.244], [8.614, 5.336, 18.608], [2.451, 5.72, 14.608], [5.228, 7.387, 14.91], [2.381, 1.981, 11.868], [1.745, 3.932, 16.714], [9.792, 4.91, 15.797], [0.502, 2.499, 15.171], [0.211, 7.094, 14.458], [9.802, 8.88, 16.01], [1.608, 2.926, 13.445]]}, "run_times": ["melt and quench of 2 cells with the learned potential PET-MAD, 64 runs (166 atoms): 2,293 to 5,320 s each on 4 vCPUs (AMD EPYC, Intel Xeon).", "r²SCAN relaxation, 128 runs (166 atoms): 128 to 1,080 s each on 16 vCPUs (AMD EPYC, Intel Xeon).", "HSE06 single point, 4 runs (166 atoms): 468 to 737 s each on 16 vCPUs (AMD EPYC, Intel Xeon)."]}